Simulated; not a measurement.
{"formula": "CsAlThS4", "space_group": "P2_1/m", "property": "band gap", "method": {"name": "HSE06, without phonons or spin–orbit coupling, but for the values that name the coupling", "program": "dft", "known_error": "In our tests on 150 semiconductors to which it gave 1 to 4 eV, HSE06 missed the measured gap by 0.3 eV on average, and was up to about 1 eV too narrow in ionic ones."}, "notes": ["HSE06's band edges were sought on its k-mesh, at points where the ground state's bands lie at or near their edges, and where its own levels pointed to a narrower gap. So a place that symmetry doesn't fix is usually taken from those bands, and is only rough.", "The change that spin–orbit coupling makes to the gap is from HSE06 made self-consistent with it.", "Coordinates of k are in the reciprocal axes of the conventional cell."], "structure": {"cell": {"a": 6.553, "b": 6.673, "c": 9.432, "beta": 109.37}, "sites": [["Cs", "2e", 0.2381, 0.25, 0.4416], ["Al", "2e", 0.7167, 0.25, 0.8314], ["Th", "2e", 0.267, 0.25, 0.9493], ["S", "2e", 0.9155, 0.25, 0.6828], ["S", "2e", 0.9328, 0.25, 0.0713], ["S", "4f", 0.4842, 0.5061, 0.8026]], "relaxed_in": "r²SCAN+rVV10", "starting_structure": "a calculated one from the Alexandria database"}, "values": {"band_gap_eV": 3.23, "gap_type": "indirect", "valence_top_at": "Γ", "conduction_bottom_at": "zone-boundary point k = (0.5, 0, 0)", "least_direct_gap_eV": 3.44, "least_direct_gap_at": "near k = (0.32, 0, −0.11)", "band_gap_with_spin_orbit_eV": 3.23, "least_direct_gap_with_spin_orbit_eV": 3.44}, "ground_state": {"method": "r²SCAN+rVV10", "program": "dft", "energy_above_hull_meV_per_atom": 40, "band_gap_eV": 2.76, "band_gap_with_spin_orbit_eV": 2.75, "magnetic_order": "none"}, "run_times": {"this_property": ["HSE06 single point with band energies, 2 runs (14 atoms): 12 s (12 k-points, bands at 3 k-points) and 19 s (24 k-points, bands at 7 k-points) on 16 vCPUs (Intel Xeon).", "HSE06+SOC single point with band energies (14 atoms, 12 k-points, bands at 3 k-points): 2.1 min on 16 vCPUs (Intel Xeon).", "Together these used 42 vCPU-minutes."]}}